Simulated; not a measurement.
{"formula": "Hf4V2C3S3", "space_group": "C2/c", "property": "orbital make-up of the electronic states", "method": {"name": "r²SCAN, with Löwdin's projections of the states", "program": "our DFT code", "known_error": "In our tests on 61 crystals, our DFT code and VASP agreed within 0.05 eV on a centre and 1 point on a share nine times in ten, but another choice of orbitals often changes a share by 10 to 60% of itself, and typically moves a centre by 0.1 eV, or by 0.3 for an early metal's d and 0.7 for a metal's p."}, "notes": ["Our DFT code projects the states on free atoms' orbitals, made orthogonal by Löwdin's method, and our own script averages over energy, so counts and shares are approximate.", "A shell's centre is the mean energy of the middle 80% of its filled states, over all its element's atoms, and its marks are the means around their 10% and 90% points. Its count includes its share of the bonds, so a formally empty shell has one too.", "Energies are from the Fermi level, and states are counted down to −17 eV. A shell may have gaps between its marks, so its centre is a mean and needn't be a level. Weight in a distant band can pull a mark far out, and the centre too.", "Densities of states are of both spins, and are converged to about 5%, except beside narrow peaks and in dips. Those at the Fermi level are averaged over about 0.1 eV, so beside a steep edge they take in its tail.", "The rest of the states lies in shells that aren't named, such as most elements' outer s, or in no orbital, as between the atoms. Most metals' empty p shells aren't projected on, so their neighbours' counts and shares take in part of that weight.", "These states are calculated without spin–orbit coupling, which would split Hf 5d.", "The remaining notes are on the crystal's structure and ground state.", "r²SCAN can give a metal moments that are too large, or that the real one lacks, and can choose the wrong order."], "structure": {"cell": {"a": 9.976, "b": 5.729, "c": 12.138, "beta": 105.79}, "sites": [["Hf", "8f", 0.1168, 0.0864, 0.1016], ["Hf", "8f", 0.2178, 0.0814, 0.3986], ["V", "8f", 0.0504, 0.4178, 0.9093], ["C", "4c", 0.25, 0.25, 0], ["C", "8f", 0.0827, 0.2535, 0.4997], ["S", "4e", 0, 0.8977, 0.25], ["S", "8f", 0.157, 0.4261, 0.2491]], "relaxed_in": "r²SCAN", "starting_structure": "a calculated one from the Open Quantum Materials Database"}, "values": {"filled_shells": {"Hf 5d": {"electrons_per_atom": 3.0, "centre_eV": null, "lower_mark_eV": null, "upper_mark_eV": -0.9}, "V 3d": {"electrons_per_atom": 3.8, "centre_eV": -2.5, "lower_mark_eV": -6.2, "upper_mark_eV": -0.4}, "C 2p": {"electrons_per_atom": 3.4, "centre_eV": -4.0, "lower_mark_eV": -5.8, "upper_mark_eV": -2.9}, "S 3p": {"electrons_per_atom": 4.6, "centre_eV": -5.35, "lower_mark_eV": -7.2, "upper_mark_eV": -3.1}}, "states_at_the_fermi_level_per_eV_per_atom": 0.27, "mean_states_per_eV_per_atom_in_ranges_from_the_fermi_level": {"−1.5 to 0 eV": 0.32, "−0.3 to 0 eV": 0.28, "0 to 0.3 eV": 0.33, "0 to 1.5 eV": 0.51}, "shares_at_the_fermi_level_percent": {"Hf 5d": 45, "V 3d": 42, "S 3p": 4, "C 2p": 4, "the rest": 4}, "states_at_the_fermi_level_per_eV_per_atom_of_its_element": {"Hf 5d": 0.37, "V 3d": 0.69, "C 2p": 0.045, "S 3p": 0.049}}, "ground_state": {"method": "r²SCAN", "program": "our DFT code", "energy_above_hull_meV_per_atom": 80, "magnetic_order": "antiferromagnetic"}, "notes_on_the_results": {"notes": ["Part of Hf 5d lies far down, among the s bands, which pull its lower mark down to −11.3 eV, and can pull its centre too, which comes out at −4.49 eV, so neither is given as a value.", "Within 1.5 eV of the Fermi level the density of states, per eV and atom and averaged over about 0.1 eV, is highest (0.69) at the upper end of that range. Within 1.5 eV of the Fermi level it is lowest (0.27) at −0.05 eV."]}, "run_times": {"this_property": ["Our DFT code, r²SCAN single point with density of states (48 atoms, 72 k-points, 504-point k-mesh for the density of states, spin-polarised): 32 min on 16 vCPUs (Intel Xeon)."]}}